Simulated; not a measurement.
{"formula": "C2H12N2O16S3U2", "space_group": "P1", "property": "band gap", "method": {"name": "HSE06, without phonons or spin–orbit coupling, but for the values that name the coupling", "program": "dft", "known_error": ""}, "notes": ["The change that spin–orbit coupling makes to the gap is from HSE06 made self-consistent with it.", "HSE06's band edges weren't searched for again with the coupling, so its gap with that may really be narrower.", "Coordinates of k are in the reciprocal axes of the conventional cell."], "caution": "The crystal's structure or ground state is in some doubt; see the notes after the results.", "structure": {"cell": {"a": 8.387, "b": 9.733, "c": 9.781, "alpha": 89.81, "beta": 83.88, "gamma": 90.26}, "sites": [["N", "1a", -0.0018, -0.0065, 0.0011], ["N", "1a", 0.0045, 0.6143, 0.4359], ["N", "1a", 0.1452, 0.1466, 0.4362], ["N", "1a", 0.9621, 0.4901, 0.9586], ["H", "1a", 0.0294, 0.6498, 0.0844], ["H", "1a", 0.0094, 0.7141, 0.6266], ["H", "1a", 0.0243, 0.1618, 0.438], ["H", "1a", 0.0221, 0.1866, 0.0928], ["H", "1a", 0.0572, 0.9347, 0.924], ["H", "1a", 0.071, 0.5435, 0.3767], ["H", "1a", 0.0803, 0.1806, 0.9114], ["H", "1a", 0.0753, 0.479, 0.91], ["H", "1a", 0.1151, 0.5553, 0.6098], ["H", "1a", 0.1319, 0.0233, 0.6142], ["H", "1a", 0.1456, 0.2039, 0.6431], ["H", "1a", 0.1775, 0.0636, 0.3751], ["H", "1a", 0.1977, 0.7051, 0.5241], ["H", "1a", 0.206, 0.1079, 0.0272], ["H", "1a", 0.2019, 0.2332, 0.3936], ["H", "1a", 0.3174, 0.111, 0.5732], ["H", "1a", 0.8185, 0.6347, 0.072], ["H", "1a", 0.8816, 0.0069, 0.9801], ["H", "1a", 0.8934, 0.5722, 0.464], ["H", "1a", 0.8843, 0.4671, 0.8873], ["H", "1a", 0.9468, 0.703, 0.9317], ["H", "1a", 0.9455, 0.4201, 0.0372], ["H", "1a", 0.9871, 0.6996, 0.3768], ["H", "1a", 0.9933, 0.94, 0.0924], ["U", "1a", 0.4353, 0.8255, 0.2266], ["U", "1a", 0.4362, 0.4274, 0.8431], ["U", "1a", 0.689, 0.311, 0.3107], ["U", "1a", 0.6919, 0.9314, 0.7083], ["C", "1a", 0.0826, 0.1272, 0.009], ["C", "1a", 0.0878, 0.6502, 0.5584], ["C", "1a", 0.1881, 0.1192, 0.5773], ["C", "1a", 0.9373, 0.63, 0.0166], ["S", "1a", 0.3243, 0.7822, 0.8846], ["S", "1a", 0.328, 0.4689, 0.2059], ["S", "1a", 0.5656, 0.622, 0.5225], ["S", "1a", 0.5678, 0.1256, 0.0231], ["S", "1a", 0.7895, 0.286, 0.6556], ["S", "1a", 0.805, 0.9574, 0.3458], ["O", "1a", 0.2184, 0.8531, 0.8007], ["O", "1a", 0.2274, 0.4029, 0.3182], ["O", "1a", 0.2552, 0.3626, 0.7877], ["O", "1a", 0.264, 0.8953, 0.3267], ["O", "1a", 0.2901, 0.6181, 0.2071], ["O", "1a", 0.2888, 0.6319, 0.8902], ["O", "1a", 0.2945, 0.4109, 0.0716], ["O", "1a", 0.2988, 0.8372, 0.0277], ["O", "1a", 0.4584, 0.5592, 0.6343], ["O", "1a", 0.4637, 0.0586, 0.1355], ["O", "1a", 0.4663, 0.6872, 0.4258], ["O", "1a", 0.469, 0.1972, 0.9298], ["O", "1a", 0.4967, 0.7979, 0.8335], ["O", "1a", 0.502, 0.4527, 0.2191], ["O", "1a", 0.5195, 0.225, 0.3924], ["O", "1a", 0.5304, 0.0151, 0.6437], ["O", "1a", 0.5996, 0.7554, 0.1237], ["O", "1a", 0.6093, 0.4951, 0.9073], ["O", "1a", 0.6148, 0.3136, 0.6808], ["O", "1a", 0.631, 0.9287, 0.3486], ["O", "1a", 0.676, 0.2252, 0.0817], ["O", "1a", 0.6742, 0.7228, 0.5773], ["O", "1a", 0.6668, 0.0203, 0.9455], ["O", "1a", 0.6697, 0.5162, 0.45], ["O", "1a", 0.8227, 0.1499, 0.716], ["O", "1a", 0.8314, 0.2756, 0.5031], ["O", "1a", 0.8371, 0.097, 0.2847], ["O", "1a", 0.8475, 0.9598, 0.4898], ["O", "1a", 0.8598, 0.8532, 0.7725], ["O", "1a", 0.8646, 0.3944, 0.2287], ["O", "1a", 0.8859, 0.3927, 0.7091], ["O", "1a", 0.9033, 0.8565, 0.2659]], "relaxed_in": "r²SCAN+rVV10", "starting_structure": "a calculated one from the Materials Project"}, "values": {"band_gap_eV": 4.27, "gap_type": "direct", "valence_top_at": "zone-boundary point k = (0.5, 0, 0)", "conduction_bottom_at": "zone-boundary point k = (0.5, 0, 0)", "least_direct_gap_eV": 4.27, "band_gap_with_spin_orbit_eV": 4.03, "least_direct_gap_with_spin_orbit_eV": 4.03}, "ground_state": {"method": "r²SCAN+rVV10", "program": "dft", "energy_above_hull_meV_per_atom": 64, "band_gap_eV": 2.5, "band_gap_with_spin_orbit_eV": 2.24, "magnetic_order": "none"}, "notes_on_the_results": {"notes": ["The conduction bands are as low at the zone-boundary point k = (0.5, 0, 0.5), to within 0.01 eV.", "A uranyl group also absorbs light from about 2.5 eV (Skrodzki et al., 2018, Sci. Rep. 8, 11629), by an excitation within the group, which a band gap leaves out.", "The remaining notes are on the crystal's structure and ground state.", "The ground state's band edges weren't searched for again with spin–orbit coupling, so its gap with that may be too wide."]}, "run_times": {"this_property": ["HSE06 single point with band energies, 2 runs (74 atoms): 4.3 min (6 k-points, bands at 2 k-points) and 13 min (12 k-points, bands at 6 k-points) on 32 vCPUs (AMD EPYC).", "HSE06+SOC single point with band energies (74 atoms, 6 k-points, bands at 2 k-points): 20 min on 32 vCPUs (Intel Xeon).", "Together these used 20 vCPU-hours."]}}